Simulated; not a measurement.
{"formula": "HoCo3B2", "space_group": "P6/mmm", "property": "altermagnetism and spin splitting", "method": {"name": "r²SCAN", "program": "our DFT code", "known_error": "Its classing of a given order agreed with a second analysis for all 137 antiferromagnets in our tests, so it is as sure as the calculated order and structure."}, "notes": ["The class leaves out the moments of the 4f electrons that are held in the core, and so holds only while those have no order of their own.", "The remaining notes are on the crystal's structure and ground state.", "Ho is calculated as trivalent, with its 4f electrons held in the core, so their moment and levels are left out. Its PAW file is pslibrary's, regenerated with an added f projector that was set by agreement with VASP.", "r²SCAN puts the magnetic metals Cr, Fe and Co too low in energy beside many of their compounds, so one that has been made can seem unstable, most of all where that element is among its competing phases.", "r²SCAN can give a metal moments that are too large, or that the real one lacks, and can choose the wrong order."], "structure": {"cell": {"a": 5.008, "c": 2.935}, "sites": [["Ho", "1a", 0, 0, 0], ["Co", "3g", 0.5, 0, 0.5], ["B", "2c", "1/3", "2/3", 0]], "relaxed_in": "r²SCAN", "starting_structure": "a measured one from the Crystallography Open Database"}, "values": {"is_altermagnet_without_4f_moments": false, "largest_spin_moment_within_a_sphere_without_4f_moments_μB": 0.6}, "ground_state": {"method": "r²SCAN", "program": "our DFT code", "energy_above_hull_meV_per_atom": 15, "magnetic_order_without_4f_moments": "antiferromagnetic"}, "notes_on_the_results": {"notes": ["In the calculated order, spins are opposed in 2/3 of the Co–Co pairs at 2.50 Å and in none at 2.94 Å. The real crystal's pattern can be another.", "It isn't an altermagnet, since a translation takes one spin's atoms to the other's, which makes the two spins' bands the same at every k-point. None of the orders that were searched is one."]}}